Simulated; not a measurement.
{"material": "amorphous SiO₂/largely crystalline HfO₂ with an oxide layer of 75% Li and 25% Y", "family": "dipole layers between amorphous silica and largely crystalline hafnia", "design": {"dopant": "Y", "codopant": "Li", "share": 75}, "added_cations_1e14_per_cm2": {"Li": 5.44, "Y": 1.81}, "method": "Learned potentials made this structure. NEP89 quenched the two films, and PET-MAD relaxed them, and then, with every mass set to 25 u, melted the middle of the stack at 5000 K, held it at 3200 K for 4.5 ps, cooled it to 1400 K in 9 ps and then to 100 K, and relaxed it. r²SCAN at 500 eV (PAW, Γ point, dipole correction) then relaxed it for up to 12 steps, towards 0.12 eV/Å. Atoms tagged 0 stayed where the potentials put them, and those tagged 2 moved as one body. The undoped stacks' and crystalline oxides' values were calculated beforehand in the DFT code, with the same PAW files. A threshold shift is the vacuum step of a blank, which is the same stack with a layer of HfO₂, less this stack's.", "check_against_measurements": "This method missed its check: for six elements, differences between mean shifts were 0.32 V off, where 0.25 was allowed and predicting no change gives 0.44. That supports a large change's direction, and not its size. The other quantities are unchecked. No measured shift was compared for Li. Measured with Y alone, in other stacks: −0.14 V for 0.1 nm of its oxide, and −0.22 V for 0.7 nm (Zheng et al., IEEE Transactions on Electron Devices, 2022).", "limits": "There is no silicon channel, gate metal or fixed charge, and the layer was put at the interface by hand. The potentials have no explicit long-range electrostatics. PET-MAD's energies favour large dipoles more than r²SCAN's do, so it probably exaggerates differences between layers. The slab's free faces can set its gap. The melt's height is fixed by an assumed volume for each oxide, which the added thickness mostly repeats.", "note": "This is one small glass. Its step scatters from glass to glass by 0.6 to 1.2 V, depending on the layer, so only the mean of many is a prediction. A state's shares are as the DFT code divides it among the atoms, and another division would give other shares.", "zero_of_the_shifts": "The blank only adds HfO₂ to HfO₂, which should shift nothing, yet its vacuum step lies 0.26 ± 0.05 V from that of the stack with no layer, for an unknown cause. So the zero of these shifts is unsure by about that much, and those from the blank were mostly more negative than the measured ones.", "threshold_shift_of_all_cells_V": {"mean": -0.751, "standard_error": 0.082, "cells": 127, "mean_from_the_stack_with_no_layer": -0.49}, "r2SCAN": {"vacuum_step_hafnia_less_silica_eV": -2.047, "slab_gap_eV": 3.374, "highest_filled_state_shares": {"O": 0.95, "Si": 0.04, "Hf": 0.0, "Li": 0.01, "Y": 0.0}, "lowest_empty_state_shares": {"O": 0.39, "Si": 0.0, "Hf": 0.61, "Li": 0.0, "Y": 0.0}, "threshold_shift_V": 0.119, "largest_force_left_eV_per_angstrom": 0.079, "dopants": {"Li": {"effective_coordination_number": 3.01, "oxygen_bond_angstrom": 1.957, "share_of_its_oxygens_on_Si": 0.6, "share_of_its_oxygens_on_Hf": 0.65}, "Y": {"effective_coordination_number": 5.65, "oxygen_bond_angstrom": 2.283, "share_of_its_oxygens_on_Si": 0.73, "share_of_its_oxygens_on_Hf": 0.45}}, "Si_O_Si_bridges": 38, "oxygens_on_one_Si": 20, "O_O_bonds": 0}, "structure_from_the_learned_potentials": {"cell_angstrom": [10.5, 10.5, 28.0], "elements": "O O O O Si O O Si Si Si O O Si O O O O Si Si O O O O O Si Si O Si O O O O O Si Si Si O Si Si Si Si O O O O O O Si O O O O O O O O O O Si Si Si O O Si O O Si O O O Si O O O O O Hf O O Hf O O O O Hf O O O O O O O Hf O Hf O Hf O O Hf O O Hf Hf Hf Hf O Hf Hf O O Hf O O Hf O O O O O O Hf Hf O Hf O O O O O Hf Hf Hf O O Hf O Hf O O Hf O O O Li Li O Li O O Y Li O O Li Y Li O", "tags": "10110100000110001001000101100101011111111000110110010101111011101001000121111222212212211111221112221112111221121212212121112112121222221221122211111111111111", "positions_angstrom": [[3.278, 7.166, 10.087], [8.428, 9.501, 7.451], [1.168, 2.835, 9.695], [2.777, 4.054, 13.832], [6.46, 1.243, 5.975], [7.92, 8.864, 12.335], [7.334, 5.438, 5.692], [0.918, 10.482, 6.489], [5.293, 10.36, 8.22], [8.407, 6.592, 6.15], [3.147, 2.494, 6.058], [0.275, 3.635, 14.809], [7.373, 7.765, 11.273], [2.041, 4.934, 6.028], [6.105, 4.55, 7.942], [6.341, 0.931, 7.567], [5.061, 10.355, 9.842], [0.314, 2.493, 8.302], [7.405, 8.448, 8.147], [1.673, 0.009, 9.864], [0.814, 1.424, 7.212], [8.409, 8.034, 5.32], [5.873, 8.886, 7.758], [4.874, 5.156, 10.195], [0.693, 5.272, 6.896], [2.853, 9.57, 15.444], [7.225, 3.673, 10.886], [3.574, 0.929, 6.103], [9.287, 2.164, 8.695], [5.264, 2.65, 9.506], [3.861, 0.274, 7.579], [5.322, 9.795, 12.569], [2.281, 0.068, 5.591], [0.63, 9.465, 9.278], [4.188, 4.867, 13.798], [1.3, 3.365, 13.642], [8.472, 2.684, 16.435], [1.75, 6.698, 9.584], [9.076, 1.08, 9.934], [8.031, 6.496, 14.983], [4.752, 0.242, 11.416], [7.872, 6.982, 7.642], [10.147, 10.115, 5.54], [5.003, 0.852, 5.305], [3.546, 0.494, 15.07], [0.784, 7.961, 9.877], [0.218, 3.897, 7.561], [6.468, 2.334, 10.571], [5.7, 1.591, 11.806], [9.927, 5.966, 6.125], [1.153, 6.205, 8.124], [5.683, 7.474, 11.323], [7.592, 0.254, 5.314], [2.241, 5.696, 16.966], [3.555, 4.084, 8.069], [7.482, 1.094, 10.182], [3.956, 8.404, 15.077], [8.015, 6.314, 11.469], [0.646, 4.143, 10.591], [6.264, 4.364, 6.31], [4.446, 6.467, 11.028], [9.651, 10.1, 9.571], [1.699, 5.357, 10.484], [4.898, 4.13, 8.982], [9.671, 4.564, 10.273], [6.743, 2.852, 5.86], [3.355, 4.049, 6.443], [0.605, 3.892, 12.227], [0.94, 9.397, 7.693], [4.732, 4.597, 5.754], [8.635, 9.6, 5.842], [7.533, 8.346, 9.741], [4.365, 9.598, 20.88], [1.368, 9.219, 14.955], [9.855, 1.523, 11.278], [3.186, 4.28, 19.032], [9.238, 2.583, 18.166], [7.134, 0.851, 22.639], [1.836, 9.596, 20.674], [0.594, 2.598, 22.262], [7.133, 7.854, 22.651], [8.272, 4.329, 18.976], [7.133, 4.347, 22.646], [4.69, 4.352, 22.688], [4.744, 1.342, 16.52], [4.69, 7.846, 22.691], [4.369, 2.6, 20.875], [0.502, 8.102, 18.316], [8.358, 0.819, 18.973], [6.636, 7.329, 14.624], [0.388, 3.745, 18.099], [9.364, 7.232, 14.505], [5.838, 2.598, 22.268], [9.612, 9.597, 20.882], [6.961, 3.195, 15.014], [5.419, 6.01, 17.758], [10.152, 9.007, 13.941], [4.692, 0.85, 22.691], [7.085, 6.107, 20.69], [5.837, 9.598, 22.272], [3.106, 2.696, 16.894], [3.012, 7.855, 19.07], [1.219, 0.692, 11.668], [0.588, 6.098, 22.264], [1.951, 2.53, 18.544], [1.598, 9.792, 18.562], [5.399, 3.823, 13.792], [3.25, 7.848, 21.159], [5.833, 6.099, 22.272], [8.028, 2.469, 13.53], [3.274, 0.719, 11.784], [8.498, 7.85, 21.173], [0.496, 1.067, 18.23], [7.083, 9.6, 20.686], [7.348, 6.099, 18.46], [4.367, 6.1, 20.872], [9.946, 4.352, 22.693], [9.086, 10.497, 14.46], [1.887, 7.851, 22.638], [2.979, 0.852, 19.118], [9.614, 6.102, 20.878], [1.65, 6.57, 18.619], [7.036, 9.806, 18.614], [2.844, 9.704, 17.068], [3.253, 4.349, 21.156], [1.523, 1.792, 13.392], [6.167, 1.261, 15.137], [1.84, 2.601, 20.674], [5.557, 3.27, 16.748], [1.887, 4.345, 22.631], [3.981, 4.597, 17.126], [3.255, 0.848, 21.157], [8.501, 4.35, 21.171], [9.947, 0.85, 22.691], [9.616, 2.602, 20.879], [0.592, 9.596, 22.263], [8.015, 7.898, 19.058], [8.504, 0.85, 21.168], [1.887, 0.846, 22.627], [0.562, 9.509, 12.302], [5.315, 7.41, 16.074], [1.837, 6.105, 20.678], [9.944, 7.846, 22.695], [7.089, 2.604, 20.684], [5.237, 8.107, 13.188], [5.864, 2.295, 19.259], [4.367, 5.605, 15.287], [0.738, 4.562, 16.284], [5.672, 0.716, 18.202], [7.955, 6.297, 16.615], [8.676, 4.346, 12.317], [8.009, 5.193, 9.746], [6.229, 8.752, 17.163], [7.894, 5.002, 14.382], [3.425, 1.495, 13.509], [7.24, 0.32, 13.252], [9.602, 1.945, 14.772], [4.082, 5.983, 12.581]]}, "structure_after_r2SCAN": {"cell_angstrom": [10.5, 10.5, 28.0], "elements": "O O O O Si O O Si Si Si O O Si O O O O Si Si O O O O O Si Si O Si O O O O O Si Si Si O Si Si Si Si O O O O O O Si O O O O O O O O O O Si Si Si O O Si O O Si O O O Si O O O O O Hf O O Hf O O O O Hf O O O O O O O Hf O Hf O Hf O O Hf O O Hf Hf Hf Hf O Hf Hf O O Hf O O Hf O O O O O O Hf Hf O Hf O O O O O Hf Hf Hf O O Hf O Hf O O Hf O O O Li Li O Li O O Y Li O O Li Y Li O", "tags": "10110100000110001001000101100101011111111000110110010101111011101001000121111222212212211111221112221112111221121212212121112112121222221221122211111111111111", "positions_angstrom": [[3.217, 7.185, 9.97], [8.428, 9.501, 7.451], [1.072, 2.918, 9.737], [2.15, 4.62, 13.878], [6.46, 1.243, 5.975], [7.814, 8.952, 12.345], [7.334, 5.438, 5.692], [0.918, 10.482, 6.489], [5.293, 10.36, 8.22], [8.407, 6.592, 6.15], [3.147, 2.494, 6.058], [-0.26, 3.678, 14.603], [7.272, 7.828, 11.274], [2.041, 4.934, 6.028], [6.105, 4.55, 7.942], [6.341, 0.931, 7.567], [5.008, 10.34, 9.828], [0.314, 2.493, 8.302], [7.405, 8.448, 8.147], [1.553, 0.1, 9.866], [0.814, 1.424, 7.212], [8.409, 8.034, 5.32], [5.873, 8.886, 7.758], [4.853, 5.183, 10.175], [0.693, 5.272, 6.896], [2.322, 9.726, 15.302], [7.105, 3.685, 10.88], [3.574, 0.929, 6.103], [9.287, 2.164, 8.695], [5.195, 2.643, 9.508], [3.861, 0.274, 7.579], [5.054, 9.788, 12.53], [2.281, 0.068, 5.591], [0.563, 9.51, 9.268], [3.709, 5.028, 13.695], [0.93, 3.577, 13.552], [7.854, 2.926, 16.316], [1.667, 6.739, 9.571], [9.012, 1.11, 9.927], [7.462, 6.647, 14.78], [4.598, 0.273, 11.354], [7.872, 6.982, 7.642], [10.147, 10.115, 5.54], [5.003, 0.852, 5.305], [3.063, 0.581, 14.78], [0.722, 8.011, 9.882], [0.218, 3.897, 7.561], [6.403, 2.316, 10.557], [5.624, 1.552, 11.775], [9.927, 5.966, 6.125], [1.153, 6.205, 8.124], [5.586, 7.532, 11.235], [7.592, 0.254, 5.314], [1.676, 5.967, 16.701], [3.555, 4.084, 8.069], [7.412, 1.12, 10.105], [3.371, 8.489, 15.068], [7.889, 6.382, 11.55], [0.435, 4.259, 10.515], [6.264, 4.364, 6.31], [4.364, 6.513, 10.925], [9.581, 10.122, 9.583], [1.546, 5.439, 10.517], [4.898, 4.13, 8.982], [9.48, 4.672, 10.129], [6.743, 2.852, 5.86], [3.355, 4.049, 6.443], [0.252, 4.071, 12.146], [0.94, 9.397, 7.693], [4.732, 4.597, 5.754], [8.635, 9.6, 5.842], [7.519, 8.358, 9.746], [3.591, 9.91, 20.657], [0.81, 9.305, 15.0], [9.734, 1.601, 11.285], [2.472, 4.594, 18.805], [8.623, 2.869, 18.03], [6.36, 1.163, 22.417], [1.062, 9.908, 20.451], [-0.18, 2.91, 22.039], [6.359, 8.166, 22.428], [7.576, 4.614, 18.782], [6.359, 4.658, 22.423], [3.916, 4.664, 22.465], [4.001, 1.462, 16.399], [3.916, 8.158, 22.468], [3.595, 2.912, 20.652], [-0.122, 8.369, 17.999], [7.65, 1.141, 18.773], [6.156, 7.571, 14.341], [-0.268, 4.089, 17.882], [8.895, 7.281, 14.473], [5.064, 2.91, 22.046], [8.838, 9.909, 20.66], [6.347, 3.31, 14.912], [4.742, 6.317, 17.641], [9.665, 9.084, 13.788], [3.918, 1.162, 22.468], [6.311, 6.418, 20.468], [5.063, 9.91, 22.049], [2.447, 2.94, 16.67], [2.3, 8.187, 18.837], [1.109, 0.813, 11.665], [-0.186, 6.41, 22.042], [1.274, 2.838, 18.311], [0.969, 10.055, 18.302], [4.63, 3.708, 13.693], [2.476, 8.16, 20.937], [5.059, 6.411, 22.049], [7.522, 2.533, 13.56], [3.166, 0.873, 11.679], [7.724, 8.162, 20.95], [-0.189, 1.372, 18.01], [6.309, 9.912, 20.464], [6.652, 6.365, 18.303], [3.593, 6.412, 20.649], [9.172, 4.664, 22.47], [8.699, 10.578, 14.477], [1.113, 8.163, 22.415], [2.252, 1.161, 18.913], [8.84, 6.414, 20.656], [1.012, 6.825, 18.338], [6.384, 10.106, 18.37], [2.384, 10.175, 16.9], [2.479, 4.661, 20.934], [1.499, 2.126, 13.228], [5.576, 1.398, 15.13], [1.066, 2.913, 20.451], [4.93, 3.426, 16.741], [1.113, 4.657, 22.408], [3.391, 4.829, 16.931], [2.481, 1.16, 20.934], [7.727, 4.662, 20.948], [9.173, 1.162, 22.468], [8.842, 2.914, 20.656], [-0.182, 9.908, 22.041], [7.301, 8.18, 18.851], [7.73, 1.161, 20.946], [1.113, 1.158, 22.405], [0.396, 9.68, 12.378], [4.894, 7.608, 15.887], [1.063, 6.417, 20.455], [9.17, 8.158, 22.472], [6.315, 2.916, 20.462], [4.88, 8.076, 12.984], [5.313, 2.657, 18.819], [4.074, 5.747, 15.143], [0.142, 4.838, 15.989], [4.934, 0.913, 18.098], [7.139, 6.546, 16.405], [8.462, 4.407, 12.339], [7.83, 5.226, 9.671], [5.708, 9.122, 16.817], [7.27, 5.127, 14.242], [3.407, 1.821, 13.323], [6.803, 0.352, 13.422], [9.061, 2.075, 14.755], [3.886, 6.108, 12.466]]}, "run_times": ["melt and quench of 2 cells with the learned potential PET-MAD, 64 runs (158 atoms): 1,985 to 5,179 s each on 4 vCPUs (AMD EPYC, Intel Xeon).", "r²SCAN relaxation, 127 runs (158 atoms): 90 to 595 s each on 16 vCPUs (AMD EPYC, Intel Xeon).", "HSE06 single point, 4 runs (158 atoms): 403 to 1,016 s each on 16 vCPUs (AMD EPYC, Intel Xeon)."]}